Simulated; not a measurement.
{"material": "amorphous SiO₂/largely crystalline HfO₂ with an oxide layer of 75% W and 25% Nb", "family": "dipole layers between amorphous silica and largely crystalline hafnia", "design": {"dopant": "W", "codopant": "Nb", "share": 25}, "added_cations_1e14_per_cm2": {"Nb": 1.81, "W": 5.44}, "method": "Learned potentials made this structure. NEP89 quenched the two films, and PET-MAD relaxed them, and then, with every mass set to 25 u, melted the middle of the stack at 5000 K, held it at 3200 K for 4.5 ps, cooled it to 1400 K in 9 ps and then to 100 K, and relaxed it. r²SCAN at 500 eV (PAW, Γ point, dipole correction) then relaxed it for up to 12 steps, towards 0.12 eV/Å. Atoms tagged 0 stayed where the potentials put them, and those tagged 2 moved as one body. The undoped stacks' and crystalline oxides' values were calculated beforehand in the DFT code, with the same PAW files. A threshold shift is the vacuum step of a blank, which is the same stack with a layer of HfO₂, less this stack's.", "check_against_measurements": "This method missed its check: for six elements, differences between mean shifts were 0.32 V off, where 0.25 was allowed and predicting no change gives 0.44. That supports a large change's direction, and not its size. The other quantities are unchecked. No measured shift was compared for Nb. No measured shift was compared for W.", "limits": "There is no silicon channel, gate metal or fixed charge, and the layer was put at the interface by hand. The potentials have no explicit long-range electrostatics. PET-MAD's energies favour large dipoles more than r²SCAN's do, so it probably exaggerates differences between layers. The slab's free faces can set its gap. The melt's height is fixed by an assumed volume for each oxide, which the added thickness mostly repeats.", "note": "This is one small glass. Its step scatters from glass to glass by 0.6 to 1.2 V, depending on the layer, so only the mean of many is a prediction. A state's shares are as the DFT code divides it among the atoms, and another division would give other shares.", "zero_of_the_shifts": "The blank only adds HfO₂ to HfO₂, which should shift nothing, yet its vacuum step lies 0.26 ± 0.05 V from that of the stack with no layer, for an unknown cause. So the zero of these shifts is unsure by about that much, and those from the blank were mostly more negative than the measured ones. This layer's mean shift is negative from the blank and positive from the stack with no layer, so the calculation doesn't show which way it moves a threshold.", "threshold_shift_of_all_cells_V": {"mean": -0.154, "standard_error": 0.077, "cells": 127, "mean_from_the_stack_with_no_layer": 0.11}, "r2SCAN": {"vacuum_step_hafnia_less_silica_eV": -1.624, "slab_gap_eV": 2.797, "highest_filled_state_shares": {"O": 0.98, "Si": 0.0, "Hf": 0.0, "Nb": 0.0, "W": 0.02}, "lowest_empty_state_shares": {"O": 0.39, "Si": 0.01, "Hf": 0.03, "Nb": 0.0, "W": 0.57}, "threshold_shift_V": -0.205, "largest_force_left_eV_per_angstrom": 0.075, "dopants": {"Nb": {"effective_coordination_number": 4.58, "oxygen_bond_angstrom": 1.914, "share_of_its_oxygens_on_Si": 0.33, "share_of_its_oxygens_on_Hf": 0.22}, "W": {"effective_coordination_number": 4.28, "oxygen_bond_angstrom": 1.822, "share_of_its_oxygens_on_Si": 0.27, "share_of_its_oxygens_on_Hf": 0.38}}, "Si_O_Si_bridges": 43, "oxygens_on_one_Si": 10, "O_O_bonds": 0}, "structure_from_the_learned_potentials": {"cell_angstrom": [10.5, 10.5, 30.0], "elements": "O O Si O O Si O O O O Si Si O Si O O Si Si Si O Si O O O Si Si O O O O Si Si O O O O Si O O O O O Si O Si Si O Si O O O O Si O O O O O O O O Si O Si Si Si O O Si O O O O O Hf O O O O O O Hf Hf Hf Hf O Hf Hf O O O O O O O Hf O Hf O O O O O O Hf O Hf Hf O O Hf O Hf O O O O O Hf Hf Hf O O Hf O O O Hf O O O Hf Hf O O Hf O O O O Hf Hf O O O Nb O O O O O W W O W O O O O O O O O O O Nb O O W O O O W O W", "tags": "1001110011011110011100101001010001101000000101000011000101100111111101012112212121111221111122222121122112221122212211111111222211122122121122221111111111111111111111111111111", "positions_angstrom": [[2.05, 7.214, 9.866], [4.109, 6.675, 7.178], [1.584, 4.051, 7.701], [8.711, 7.144, 10.635], [6.538, 5.564, 11.127], [2.33, 5.699, 10.292], [2.352, 7.379, 5.425], [8.678, 5.124, 7.318], [10.321, 2.542, 11.499], [8.79, 3.338, 9.409], [1.629, 8.667, 6.145], [8.939, 3.281, 11.028], [8.811, 4.928, 15.3], [1.573, 8.633, 9.337], [1.342, 8.094, 12.653], [1.655, 8.47, 7.772], [7.398, 9.168, 8.234], [8.966, 6.298, 14.416], [9.157, 8.696, 10.553], [2.558, 5.955, 14.019], [3.836, 0.393, 6.003], [2.869, 3.189, 7.233], [10.465, 6.302, 13.858], [0.127, 3.354, 7.537], [1.362, 6.511, 13.064], [7.943, 5.652, 5.954], [7.91, 9.407, 5.134], [0.065, 8.944, 9.799], [6.96, 10.434, 7.314], [1.544, 5.596, 11.718], [5.672, 6.67, 7.598], [6.789, 10.482, 5.693], [5.194, 10.15, 5.453], [9.434, 9.185, 12.073], [0.91, 0.289, 12.661], [5.534, 3.272, 6.359], [7.984, 6.07, 11.616], [0.074, 8.82, 5.657], [6.182, 8.06, 8.293], [6.534, 6.389, 6.266], [7.602, 4.289, 5.082], [2.514, 9.981, 5.751], [3.943, 3.288, 6.004], [2.571, 9.863, 9.636], [9.007, 8.393, 5.86], [0.299, 9.306, 12.958], [3.984, 0.674, 7.608], [2.973, 6.073, 6.172], [8.116, 2.613, 6.985], [3.692, 1.853, 5.249], [6.319, 8.153, 11.537], [1.801, 4.527, 9.283], [9.042, 3.619, 7.833], [3.614, 4.779, 5.35], [7.008, 1.477, 5.049], [3.959, 5.667, 10.412], [8.846, 6.849, 5.307], [7.943, 6.485, 13.195], [7.696, 2.517, 11.736], [8.65, 8.45, 7.458], [5.913, 5.393, 8.566], [3.779, 0.349, 9.212], [7.322, 8.341, 18.173], [6.737, 1.707, 12.752], [4.36, 2.576, 11.042], [5.429, 5.077, 10.079], [3.923, 4.583, 19.253], [5.337, 3.47, 10.137], [7.038, 2.917, 5.819], [8.0, 9.526, 9.712], [1.665, 5.462, 6.923], [5.152, 10.227, 9.862], [0.388, 5.954, 24.945], [3.844, 0.571, 19.279], [2.762, 4.409, 20.802], [8.029, 7.695, 22.936], [5.308, 0.7, 23.131], [0.906, 1.12, 15.062], [8.073, 2.443, 24.89], [4.095, 9.464, 21.242], [0.383, 2.454, 24.95], [5.308, 9.682, 19.41], [2.947, 7.706, 20.709], [10.439, 5.655, 19.581], [4.777, 2.478, 18.759], [0.381, 9.456, 24.951], [6.781, 4.194, 24.518], [8.016, 7.726, 20.842], [9.31, 9.454, 21.281], [5.295, 4.123, 17.234], [7.014, 0.097, 12.676], [1.561, 9.296, 20.832], [8.029, 4.192, 22.932], [8.073, 9.44, 24.896], [5.308, 4.199, 23.128], [1.531, 7.705, 24.522], [0.058, 0.702, 23.134], [2.687, 0.571, 20.88], [2.779, 7.711, 22.935], [3.616, 2.505, 21.158], [0.914, 0.287, 17.652], [8.029, 0.691, 22.938], [5.308, 7.702, 23.13], [0.982, 1.124, 20.038], [5.481, 5.696, 18.669], [0.056, 7.704, 23.135], [4.193, 2.45, 23.417], [6.779, 7.695, 24.521], [4.663, 9.354, 17.449], [10.372, 9.216, 14.532], [1.529, 0.704, 24.525], [8.078, 5.939, 24.891], [9.444, 2.449, 23.419], [8.69, 2.458, 21.241], [5.632, 2.448, 24.945], [2.824, 9.456, 24.895], [3.596, 2.829, 15.146], [8.914, 4.271, 19.08], [7.769, 4.226, 20.75], [0.138, 9.639, 19.352], [1.053, 2.29, 18.378], [8.983, 0.588, 16.137], [6.846, 6.184, 20.265], [7.987, 0.604, 20.688], [2.78, 4.202, 22.932], [2.829, 5.954, 24.886], [2.826, 2.457, 24.894], [9.446, 5.948, 23.419], [1.542, 6.207, 20.642], [9.233, 5.82, 21.258], [3.944, 5.986, 21.402], [9.442, 9.451, 23.422], [6.778, 0.694, 24.522], [6.792, 9.267, 20.766], [5.636, 5.948, 24.942], [4.196, 5.951, 23.413], [2.413, 8.509, 15.972], [0.058, 4.199, 23.134], [7.516, 5.828, 17.559], [2.857, 2.591, 18.058], [1.534, 4.202, 24.52], [4.192, 9.452, 23.42], [5.631, 9.447, 24.948], [2.779, 0.708, 22.938], [4.593, 7.614, 19.405], [3.409, 4.228, 13.859], [8.574, 7.416, 15.581], [2.105, 8.104, 18.694], [10.012, 8.804, 17.286], [9.529, 7.646, 19.408], [3.546, 3.486, 12.1], [5.653, 9.725, 11.648], [0.358, 2.029, 13.252], [1.376, 3.4, 13.717], [3.386, 8.088, 17.332], [6.296, 1.013, 19.621], [7.546, 3.098, 16.739], [4.25, 6.529, 17.079], [5.258, 1.598, 16.973], [5.279, 1.592, 11.946], [1.042, 3.918, 19.716], [8.986, 4.79, 11.573], [5.08, 4.65, 14.361], [10.022, 6.021, 17.577], [3.445, 1.713, 10.04], [5.434, 2.949, 15.753], [9.103, 0.346, 19.134], [4.238, 9.512, 12.567], [8.68, 7.483, 17.433], [9.311, 2.216, 13.938], [10.289, 3.283, 17.087], [6.223, 3.751, 19.663], [8.768, 4.271, 17.046], [6.464, 2.268, 14.226], [0.011, 10.386, 16.008]]}, "structure_after_r2SCAN": {"cell_angstrom": [10.5, 10.5, 30.0], "elements": "O O Si O O Si O O O O Si Si O Si O O Si Si Si O Si O O O Si Si O O O O Si Si O O O O Si O O O O O Si O Si Si O Si O O O O Si O O O O O O O O Si O Si Si Si O O Si O O O O O Hf O O O O O O Hf Hf Hf Hf O Hf Hf O O O O O O O Hf O Hf O O O O O O Hf O Hf Hf O O Hf O Hf O O O O O Hf Hf Hf O O Hf O O O Hf O O O Hf Hf O O Hf O O O O Hf Hf O O O Nb O O O O O W W O W O O O O O O O O O O Nb O O W O O O W O W", "tags": "1001110011011110011100101001010001101000000101000011000101100111111101012112212121111221111122222121122112221122212211111111222211122122121122221111111111111111111111111111111", "positions_angstrom": [[2.085, 7.198, 9.86], [4.109, 6.675, 7.178], [1.584, 4.051, 7.701], [8.669, 7.07, 10.533], [6.538, 5.47, 11.116], [2.342, 5.678, 10.283], [2.352, 7.379, 5.425], [8.678, 5.124, 7.318], [10.361, 2.491, 11.429], [8.786, 3.335, 9.398], [1.629, 8.667, 6.145], [8.97, 3.232, 11.003], [8.736, 4.91, 15.172], [1.57, 8.605, 9.334], [1.369, 8.045, 12.609], [1.655, 8.47, 7.772], [7.398, 9.168, 8.234], [8.941, 6.287, 14.317], [9.14, 8.619, 10.512], [2.556, 5.906, 14.012], [3.836, 0.393, 6.003], [2.869, 3.189, 7.233], [10.458, 6.276, 13.817], [0.127, 3.354, 7.537], [1.375, 6.47, 13.049], [7.943, 5.652, 5.954], [7.91, 9.407, 5.134], [0.052, 8.873, 9.779], [6.96, 10.434, 7.314], [1.56, 5.554, 11.707], [5.672, 6.67, 7.598], [6.789, 10.482, 5.693], [5.194, 10.15, 5.453], [9.418, 9.055, 12.043], [0.87, 0.222, 12.57], [5.534, 3.272, 6.359], [7.985, 6.004, 11.551], [0.074, 8.82, 5.657], [6.182, 8.06, 8.293], [6.534, 6.389, 6.266], [7.602, 4.289, 5.082], [2.514, 9.981, 5.751], [3.943, 3.288, 6.004], [2.533, 9.858, 9.638], [9.007, 8.393, 5.86], [0.296, 9.235, 12.887], [3.984, 0.674, 7.608], [2.973, 6.073, 6.172], [8.116, 2.613, 6.985], [3.692, 1.853, 5.249], [6.221, 8.078, 11.457], [1.801, 4.516, 9.278], [9.042, 3.619, 7.833], [3.614, 4.779, 5.35], [7.008, 1.477, 5.049], [3.966, 5.621, 10.413], [8.846, 6.849, 5.307], [7.935, 6.501, 13.096], [7.737, 2.427, 11.677], [8.65, 8.45, 7.458], [5.913, 5.393, 8.566], [3.75, 0.323, 9.196], [7.208, 8.353, 17.991], [6.763, 1.623, 12.677], [4.379, 2.53, 10.985], [5.426, 5.029, 10.056], [3.808, 4.565, 19.097], [5.34, 3.422, 10.064], [7.038, 2.917, 5.819], [7.991, 9.502, 9.72], [1.665, 5.462, 6.923], [5.116, 10.183, 9.834], [0.232, 5.922, 24.782], [3.722, 0.518, 19.115], [2.645, 4.373, 20.635], [7.872, 7.663, 22.773], [5.152, 0.668, 22.968], [0.918, 1.05, 14.966], [7.916, 2.411, 24.728], [3.967, 9.418, 21.081], [0.226, 2.422, 24.787], [5.19, 9.647, 19.225], [2.842, 7.66, 20.524], [10.339, 5.633, 19.438], [4.679, 2.443, 18.625], [0.225, 9.424, 24.789], [6.624, 4.162, 24.355], [7.877, 7.696, 20.69], [9.179, 9.427, 21.117], [5.226, 4.04, 17.121], [7.021, 0.011, 12.617], [1.452, 9.254, 20.615], [7.872, 4.16, 22.77], [7.916, 9.408, 24.734], [5.151, 4.168, 22.965], [1.374, 7.673, 24.36], [-0.099, 0.67, 22.971], [2.566, 0.533, 20.709], [2.622, 7.679, 22.773], [3.5, 2.467, 20.996], [0.847, 0.245, 17.552], [7.872, 0.659, 22.775], [5.151, 7.671, 22.967], [0.859, 1.115, 19.91], [5.38, 5.647, 18.511], [-0.101, 7.672, 22.973], [4.036, 2.418, 23.254], [6.622, 7.663, 24.358], [4.541, 9.307, 17.277], [10.366, 9.142, 14.455], [1.372, 0.672, 24.363], [7.921, 5.907, 24.728], [9.287, 2.417, 23.257], [8.563, 2.425, 21.087], [5.475, 2.416, 24.782], [2.667, 9.424, 24.733], [3.591, 2.738, 15.025], [8.816, 4.239, 18.928], [7.663, 4.199, 20.596], [-0.016, 9.631, 19.213], [0.964, 2.265, 18.229], [8.945, 0.547, 15.952], [6.741, 6.151, 20.098], [7.847, 0.58, 20.529], [2.623, 4.17, 22.769], [2.672, 5.923, 24.723], [2.67, 2.426, 24.731], [9.289, 5.916, 23.256], [1.42, 6.17, 20.51], [9.116, 5.793, 21.106], [3.822, 5.953, 21.241], [9.285, 9.419, 23.26], [6.621, 0.663, 24.36], [6.668, 9.237, 20.59], [5.479, 5.916, 24.779], [4.039, 5.919, 23.251], [2.336, 8.389, 15.789], [-0.099, 4.167, 22.971], [7.445, 5.814, 17.416], [2.763, 2.559, 17.918], [1.377, 4.17, 24.358], [4.035, 9.42, 23.258], [5.474, 9.416, 24.786], [2.622, 0.677, 22.776], [4.507, 7.572, 19.238], [3.413, 4.18, 13.791], [8.498, 7.41, 15.453], [2.038, 7.954, 18.51], [9.926, 8.784, 17.183], [9.378, 7.606, 19.26], [3.571, 3.441, 12.041], [5.623, 9.672, 11.609], [0.38, 1.979, 13.191], [1.395, 3.352, 13.658], [3.312, 7.998, 17.151], [6.16, 0.988, 19.488], [7.491, 3.06, 16.611], [4.22, 6.459, 16.901], [5.218, 1.515, 16.882], [5.313, 1.536, 11.861], [0.936, 3.894, 19.55], [8.998, 4.733, 11.578], [5.098, 4.565, 14.284], [9.933, 6.003, 17.435], [3.423, 1.69, 10.011], [5.417, 2.854, 15.648], [8.966, 0.346, 18.975], [4.214, 9.512, 12.549], [8.574, 7.47, 17.296], [9.335, 2.202, 13.863], [10.229, 3.268, 16.93], [6.105, 3.713, 19.556], [8.705, 4.244, 16.911], [6.479, 2.184, 14.145], [-0.027, 10.335, 15.896]]}, "run_times": ["melt and quench of 2 cells with the learned potential PET-MAD, 64 runs (175 atoms): 2,221 to 6,387 s each on 4 vCPUs (AMD EPYC, Intel Xeon).", "r²SCAN relaxation, 128 runs (175 atoms): 112 to 1,471 s each on 16 vCPUs (AMD EPYC, Intel Xeon).", "HSE06 single point, 4 runs (175 atoms): 628 to 1,194 s each on 16 vCPUs (AMD EPYC, Intel Xeon)."]}